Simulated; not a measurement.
{"formula": "Cs2RbRuF6", "space_group": "Fm-3m", "property": "relaxed structure and formation energy", "method": {"name": "r²SCAN", "program": "dft", "known_error": "On oxides and halides in our tests, it missed measured formation enthalpies by 0.07 eV per atom and volumes by 1% on average. Its competing phases and elements may have used any of our builds. Put on one zero, their energies agreed within 0.13 meV per atom in nine of ten, but about one magnetic run in fifty ended in another state."}, "notes": ["A learned potential took the relaxation's first steps, and DFT finished it. No distortion of lower symmetry was looked for, except any that an order of spins or orbitals brings, so the crystal may be unstable against one.", "The hull is built from a list of measured and predicted phases of these elements, in the same method. Most of those were relaxed by a learned potential and then loosely by DFT, which in a few left the potential's cell as it was.", "In our tests the cohesive energies of 22 transition metals missed by 0.4 eV per atom on average, and a compound carries its elements' errors in proportion.", "The formation energy is relative to bcc Cs, bcc Rb, hcp Ru and F₂ molecules.", "Our list of phases has no other structure of this formula, so none was compared.", "The relaxed crystal is itself among the listed phases, one from the Materials Project.", "The calculation leaves out spin–orbit coupling, which is strong on Ru, and can change or remove the moments, and with them the order and any gap.", "r²SCAN can choose the wrong magnetic order, or give one to a crystal that really has none."], "caution": "Some of these results are doubtful; see the notes after them.", "values": {"formation_energy_eV_per_atom": -2.634, "energy_above_hull_meV_per_atom": 0, "cohesive_energy_eV_per_atom": 4.0, "band_gap_eV": 0.8, "gap_is_direct": true, "least_direct_gap_eV": 0.8, "density_g_per_cm3": 4.69, "volume_Å3_per_atom": 20.05, "magnetic_order": "ferromagnetic", "kind_of_order_is_decided_in_this_method": false, "net_moment_μB_per_formula_unit": 1.0, "dimensions_of_bonding": 3, "is_polar": false, "nearest_neighbours_Å": {"Ru–F": 2.0, "Rb–F": 2.64, "Cs–F": 3.3}, "neighbours": {"Cs": "12 F at 3.30 Å [CsF₁₂ cuboctahedron]", "Rb": "6 F at 2.64 Å [RbF₆ octahedron]", "Ru": "6 F at 2.00 Å [RuF₆ octahedron]", "F": "1 Ru at 2.00 Å, 1 Rb at 2.64 Å and 4 Cs at 3.30 Å"}, "lowest_mixture_of_other_formulas": [{"formula": "Cs2RuF6", "space_group": "P-3m1", "share_of_atoms": 0.675, "formation_energy_eV_per_atom": -2.616, "structure_is_by_analogy": true}, {"formula": "RbF", "space_group": "Fm-3m", "share_of_atoms": 0.2, "formation_energy_eV_per_atom": -2.87, "structure_is_from": "the Materials Project"}, {"formula": "CsF", "space_group": "Fm-3m", "share_of_atoms": 0.1, "formation_energy_eV_per_atom": -2.856, "structure_is_from": "the Materials Project"}, {"formula": "Ru", "share_of_atoms": 0.025}], "energy_above_that_mixture_meV_per_atom": -9}, "structure": {"cell": {"a": 9.291}, "sites": [["Cs", "8c", 0.25, 0.25, 0.25], ["Rb", "4a", 0, 0, 0], ["Ru", "4b", 0.5, 0.5, 0.5], ["F", "24e", 0.2843, 0, 0]], "relaxed_in": "r²SCAN", "before_relaxation": {"source": "a calculated one from the Materials Project", "space_group": "Fm-3m", "cell": {"a": 9.448}, "sites": [["Cs", "8c", 0.25, 0.25, 0.25], ["Rb", "4a", 0, 0, 0], ["Ru", "4b", 0.5, 0.5, 0.5], ["F", "24e", 0.2848, 0, 0]]}}, "notes_on_the_results": {"notes": ["Another state ties with parallel spins, which are shown by convention.", "The lowest orders that were compared lie within 1 meV per magnetic atom of each other, so in this method the crystal would order only below about 10 K, if at all, unless other pairs of spins couple more strongly.", "The magnetic order is undecided, since the lowest states are too close to rank with confidence.", "A distortion to a lower symmetry strains the crystal by up to 0.9% and shifts atoms by up to 0.02 Å, which is averaged out in the structure that is given. Before that averaging, Ru has 6 F (4 at 1.98 and 2 at 2.05 Å).", "The band gap is direct, at X. Both edges of the gap belong to the minority spin.", "Without a U, the gap in r²SCAN of a compound with moments on an open d shell can be several times too narrow."]}, "run_times": {"relaxation_and_ground_state": ["The learned potential PET-MAD, first guess at the structure, which DFT may not use (10 atoms): 9 s on 4 vCPUs (AMD EPYC).", "r²SCAN single point, 8 runs (spin-polarised): from 7 s (10 atoms, 4×4×4 k-mesh, light settings) to 68 s (20 atoms, 64 k-points, light settings) on 4 vCPUs (Intel Xeon), summing to 3.0 min.", "r²SCAN relaxation (10 atoms, 6×6×6 k-mesh, spin-polarised, 4 steps): 17 s on 16 vCPUs (AMD EPYC).", "r²SCAN single point, 9 runs: from 8 s (10 atoms, 4×4×4 k-mesh, spin-polarised, light settings) to 20 s (20 atoms, 64 k-points, spin-polarised, light settings) on 4 vCPUs (Intel Xeon), summing to 2.0 min.", "r²SCAN single point, 3 runs (20 atoms, spin-polarised): from 11 s (32 k-points, light settings) to 27 s (108 k-points) on 16 vCPUs (Intel Xeon), summing to 58 s.", "r²SCAN relaxation, 2 runs (spin-polarised): 6 s (10 atoms, 5×5×5 k-mesh, 7 steps) and 9 s (20 atoms, 64 k-points, 5 steps) on 16 vCPUs (AMD EPYC).", "r²SCAN single point with band energies (10 atoms, 200 k-points, bands at 60 k-points, spin-polarised): 7 s on 16 vCPUs (AMD EPYC).", "r²SCAN single point with band energies (10 atoms, 200 k-points, bands at 7 k-points, spin-polarised): 22 s on 4 vCPUs (Intel Xeon).", "Together these used 48 vCPU-minutes."]}}